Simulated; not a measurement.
{"title": "A matched pair for the selective deposition of Mo: Mo(PhEt)₂, with no inhibitor, on Mo(110) and on dried SiO₂", "precursor": "Mo(PhEt)₂ [bis(ethylbenzene)molybdenum]", "co-reactant": "H₂ [hydrogen]", "series": ["Selective deposition: each precursor, with no inhibitor, on two surfaces. The first is bare Mo(110), and the second is dried amorphous SiO₂, with strained, exposed Si and 1.4 free OH per nm²", "Selective deposition: Mo(PhEt)₂ [bis(ethylbenzene)molybdenum], with no inhibitor, on two surfaces. The first is bare Mo(110), and the second is each member in turn"], "method": "Plane-wave PAW DFT, on periodic slabs. Learned potentials quenched any glass and proposed the poses and paths, and r²SCAN+rVV10 refined the lowest, so it gives the structures, bond lengths and charges. The other functionals' energies are single points on those structures, with hybrids only where the slab has a gap. A lower pose or path may exist, and only a few sorts of first reaction were searched.", "known_errors": "Such calculations failed our test of whether they predict a measured selectivity. A kinetic rule, which we fixed beforehand, turned their energies into a call of growth on one surface, on the other, or with no selectivity. It was right for 22 of 50 published cases (44%), where always saying “no selectivity” is right for 25. Of the 25 selective cases it got 6 and had 3 backwards, and it called 9 of the other 25 selective. Where all the functionals agreed it was right for 19 of 38. On 24 further cases it got 11, as does that same guess. This tests the slabs, the energies and that rule together, and says nothing of any one energy's accuracy. The simpler comparisons of rates that are given here weren't tested themselves, and neither they nor the methods' agreement should be read as a forecast of whether or where a film grows. Each surface is one small, ideal patch, which is taken to stay as it is. A rate is that of the most reactive site that was found, however scarce, so a face with few such sites can seem as reactive as one with many. Steps, grain boundaries, dirt, later reactions, the precursor's decomposition in the gas and the growth of nuclei are left out, so a ratio of first steps' rates isn't a film's selectivity. This method's transition states missed our check against measurements: r²SCAN+rVV10 put 18 of 19, mostly of small molecules on silicon and metals, lower against the gas than experiments do, and was off by 0.38 eV on average (76% of their mean size, or 3.7 decades in a rate at 250 °C), and rev-vdW-DF2 by 0.30 eV (59%). A second check judged r²SCAN+rVV10's mean errors by pass marks that we fixed beforehand. Its measurements are mostly of small molecules, and its desorptions mostly of weakly bound ones, near 200 K. The 55 free-energy barriers to desorption from metals were 22% off, mostly too high, which passes, but is no better than guessing one value for all (rev-vdW-DF2 was 30% off, mostly too low, and misses). Without Au and Ag r²SCAN+rVV10's error is 32%, which would miss. The 31 on bare oxides and graphite were 18% off, which passes (rev-vdW-DF2 was 29% off, and misses). The 20 prefactors of desorption were 1.5 decades off, mostly too high, which only just passes, but is no better than guessing one value for all. The 16 free-energy barriers to a first reaction on metals were 26% off, mostly too low, which misses (rev-vdW-DF2 was 26% off, mostly too low, and misses). The 14 free-energy barriers to a layer's decomposition on metals were 51% off, mostly too high, which misses, and is no better than guessing one value for all (rev-vdW-DF2 was 50% off, and misses). The worst was four times too high, in a perfect layer that left its fragments no free site, and 3 more layers gave no value. The 10 chances that a precursor reacts at a collision were 4.2 decades off, too high in 8, which misses, and is no better than guessing one value for all (rev-vdW-DF2 was 4.0 decades off, too high in 8, and misses). About half of those references are our estimates from the dose that saturates a face, whereas the calculation is for its best site. The 12 chances that H₂ or CH₄ reacts at a collision with a metal were 1.6 decades off, too high in 12, which passes (rev-vdW-DF2 was 1.0 decades off, too high in 10, and passes). The 43 full layers' densities were 27% off, which misses. On metals the outcome was right for 42 of 43 molecules that react on heating, and 18 of 27 that leave whole, which misses. Another 5 of its slowest cases hadn't ended. No rate was checked for a precursor of Mo, Ru or Hf, on a native oxide, or for any precursor on a layer. The dried SiO₂ slab isn't in its lowest form. The values here count from the slab as it was prepared, unless they say otherwise. ", "definitions": "Energies are electronic ones, in eV, with no zero-point term. A binding energy, a top and a reaction energy count from the surface and the molecule apart, and are negative where they lie lower. A reaction's top is its highest saddle, or what stands in for one, and its products may lie higher still. Its barrier is that top above the whole molecule's bound state, as it's given. No barrier was searched between that state and the gas or a path's start, so the desorption barrier is taken as the binding's size. A reaction's values are those of the site where its path was followed, and its product may lie lower at another. A table of the fastest reaction's rates takes each method's own fastest at each temperature. A star marks what is bound to the surface, and ·H a molecule or ligand that has taken up a hydrogen.", "rates": {"about": "Rates are by transition-state theory, from each named method's energies on r²SCAN+rVV10's structures, with a value for each temperature. The spread is the range of the methods' logarithms. rev-vdW-DF2 and optB88-vdW are close kin, so their agreement shows little. Gases are ideal, with their translation, rigid rotation, symmetry number and spin. Calculated vibrations are r²SCAN+rVV10's harmonic ones, of the whole molecule and of the surface's light atoms that it engages. A small imaginary one counts as real, and any under 50 cm⁻¹ is raised to that. Estimated vibrations come from a rule of ours, which turns a gas's rigid motions into soft vibrations and is fitted to calculated ones, so their prefactors are only typical ones. On 919 calculated states, most of them outside that fit, it misses the free energy's thermal part by 12% on average (about 13-fold in a rate at 280 °C), and by far more with bulky ligands, so it's shifted to match a like calculated state where there is one. Every site is taken to cover 0.2 nm², to match the calculated one, to ignore its neighbours and to trap each molecule that strikes it while it's empty. Desorption follows from that by detailed balance. “At once” marks a constant over kT/h, about 10¹³ s⁻¹, where this theory fails and no spread is given. A reaction's rate is how fast an unreacted site is converted for good, if that were its only reaction. A product can fall back until its by-product leaves, or until a further step uses it up, which is assumed to take a second. Only the time that a site spends unreacted is counted, so a rate can exceed that step's. An H atom that splits off an arriving molecule on a metal is assumed not to return. The rate includes the wait for a molecule, so it can't exceed the collisions, and methods that all reach that limit may still differ on the barrier. Tunnelling, other conformers and a weakly bound molecule's free gliding are left out, so the spread isn't the whole error. These are single steps on an ideal face, and not rates of growth.", "celsius": [150, 250, 350], "pressures_Pa": {"precursor": 10, "co-reactant": 100}}, "surfaces": {"Mo(110)": {"is": "bare Mo(110)", "work_function_eV": {"r²SCAN+rVV10": 4.74}}, "dried SiO₂": {"is": "dried amorphous SiO₂, with strained, exposed Si and 1.4 free OH per nm²", "note": "This is one patch of 1.5 nm² of one glass, whose sites differ from each other and from other patches'. It has strained small rings, and hollows about 5 Å deep. Its two silanols are a vicinal pair, with no hydrogen bond. One top Si is strongly flattened, and may be unusually reactive.", "slab's_band_edges_from_the_vacuum_eV": {"r²SCAN+rVV10": {"highest_filled": -8.0, "lowest_empty": -2.2}, "HSE06-D3(BJ)": {"highest_filled": -8.93, "lowest_empty": -2.02}}}}, "precursor_on_the_clean_surfaces": {"dried SiO₂": {"cell": "1.45 nm², 95 atoms before the gas, 1×1 k-points and 540 eV", "whole_molecule": {"held_by": "1 bond between its Mo and the face's Si", "shortest_distances_Å": {"its Mo to the face's Si": 2.84}, "its_most_stretched_bond": "Mo–C, by 5%", "bader_charge_of_the_bound_molecule_e": 0.7, "binding_energy_eV": {"rev-vdW-DF2": -0.97, "optB88-vdW": -1.37, "HSE06-D3(BJ)": -1.13}, "vibrations": "calculated", "desorption": {"log10_prefactor_per_second_at_250_C": 19.0, "log10_rate_constant_per_second": {"rev-vdW-DF2": [9.5, 11.3, 12.5], "optB88-vdW": [4.7, 7.5, 9.3], "HSE06-D3(BJ)": [7.5, 9.7, 11.2]}}}, "fastest_reaction_by_r²SCAN+rVV10_at_250_C": {"equation": "Mo(PhEt)₂ → Mo(PhEt)* + PhEt, with further changes of bonds", "doubts": ["Some of these results are doubtful; see the notes after them."], "sort": "loss of its PhEt to the gas", "lengths_at_its_top_Å": {"Mo–C, parting": 2.6, "Mo–O, forming": 3.31}, "reaction_energy_with_the_by_product_in_the_gas_eV": {"r²SCAN+rVV10": -0.02, "rev-vdW-DF2": -0.06, "optB88-vdW": -0.32, "HSE06-D3(BJ)": -0.1, "spread": "0.30 eV"}, "the_same_with_the_product_settled_to_a_lower_form_which_the_rates_do_not_use_eV": {"r²SCAN+rVV10": -0.18, "rev-vdW-DF2": -0.17, "optB88-vdW": -0.44, "HSE06-D3(BJ)": -0.24, "spread": "0.27 eV (150%)"}, "desorption_barrier_of_the_by_product_eV": {"r²SCAN+rVV10": 0.73, "rev-vdW-DF2": 0.58, "optB88-vdW": 0.9, "HSE06-D3(BJ)": 0.79, "spread": "0.32 eV (44%)"}, "vibrations": "calculated", "log10_prefactor_per_second_at_250_C": 13.8, "notes_on_the_results": {"doubts": ["The total spin changes on its way, and that crossing wasn't calculated.", "Its saddle is very loose, or another motion's.", "Bonds other than its own changed too, and the energies include that."]}}, "other_reactions": [{"equation": "O–H* + Mo(PhEt)₂ → O–Mo(PhEt)(PhEt·H)*", "r²SCAN+rVV10": {"reaction_energy_eV": -0.57}, "notes_on_the_results": {"doubts": ["At 250 °C its product mostly falls back."]}}]}}, "co_reactant_on_the_clean_surface": {"Mo(110)": {"cell": "1.12 nm², 64 atoms before the gas, 3×3 k-points and 510 eV", "whole_molecule": {"held_by": "2 bonds between its H and the face's Mo", "shortest_distances_Å": {"its H to the face's Mo": 1.88}, "its_most_stretched_bond": "H–H, by 17%", "bader_charge_of_the_bound_molecule_e": -0.17, "binding_energy_eV": {"r²SCAN+rVV10": -0.5, "rev-vdW-DF2": -0.4, "optB88-vdW": -0.35, "spread": "0.15 eV (30%)"}, "vibrations": "calculated", "desorption": {"log10_prefactor_per_second_at_250_C": 14.5, "log10_rate_constant_per_second": {"r²SCAN+rVV10": [9.2, 10.2, 10.9], "rev-vdW-DF2": [10.3, 11.1, 11.7], "optB88-vdW": [10.9, 11.6, 12.1], "spread": [1.7, 1.4, 1.2]}}}, "fastest_reaction_by_r²SCAN+rVV10_at_250_C": {"equation": "H₂ → H* + H*", "sort": "scission of its H–H bond", "lengths_at_its_top_Å": {"H–H, parting": 1.06}, "bader_charge_of_the_gas's_atoms_at_its_end_e": -0.98, "barrier_eV": {"r²SCAN+rVV10": 0.05, "rev-vdW-DF2": 0.07, "optB88-vdW": 0.08, "spread": "0.03 eV"}, "top_eV": {"r²SCAN+rVV10": -0.45, "rev-vdW-DF2": -0.34, "optB88-vdW": -0.27, "spread": "0.18 eV (40%)"}, "reaction_energy_eV": {"r²SCAN+rVV10": -1.62, "rev-vdW-DF2": -1.41, "optB88-vdW": -1.33, "spread": "0.29 eV (18%)"}, "vibrations": "calculated"}, "log10_rate_of_the_fastest_reaction_per_site_per_second": {"r²SCAN+rVV10": [6.3, 6.2, 6.2], "rev-vdW-DF2": [6.3, 6.2, 6.1], "optB88-vdW": [6.2, 6.2, 6.1], "spread": [0.1, 0.0, 0.1]}}}, "comparison": {"about": "These are calculated steps on ideal slabs, and no forecast of whether or where a film grows, even where the methods agree. A rule that we built on such steps called 22 of 50 published cases of selective deposition rightly (44%), where always saying “no selectivity” gets 25. What follows comes from the same states as the rates above. The precursor's uptake is how often an empty site gains it for at least a second. Where the bound molecule stays that long, every collision is assumed to count, less any that a calculated saddle before that state turns back. Otherwise it's the collisions times the chance of its likeliest reaction that leaves its central atom there. It has a range where a product can fall back or carry that atom off, or where the whole molecule, if it ignored its neighbours, would fill most sites but leaves within a second, as the further step that uses that state up takes a second or no time. Where r²SCAN+rVV10 has a by-product leave within that second, its calculated exit is the further step, and gives no range.", "log10_of_the_precursor's_uptake_on_Mo(110)_over_that_on_dried SiO₂": {"r²SCAN+rVV10": [8.1, 7.5, 7.1], "rev-vdW-DF2": [9.6, 8.7, 8.1], "optB88-vdW": [3.3, 3.7, 3.9], "spread": [6.3, 5.0, 4.2]}, "at_250_C": "By r²SCAN+rVV10, on Mo(110) the precursor binds by 4.0 eV and stays, and is assumed to be taken up at every collision, which is an upper limit, as any barrier on its way in is left out. On Mo(110) its bound state already has a bond far longer than in the gas, and so is partly reacted. On dried SiO₂ the precursor is taken up by reacting (Mo(PhEt)₂ → Mo(PhEt)* + PhEt, with further changes of bonds), at about 10^-3 s⁻¹. On dried SiO₂ that reaction may have an easier way than the one that is given, so the rate may be too low. Its calculated uptake is at least tenfold faster on Mo(110) by all 3 methods. It's over 1 s⁻¹ on both by optB88-vdW."}, "run_times": {"about": "Measured hours of all the calculations that this pair draws on, most of which other records share. A card is a GPU.", "programs": ["dft", "dft", "PET-MAD-S 1.6.0", "simple-dftd3 1.7"], "r²SCAN+rVV10": {"core_hours": 951.96}, "rev-vdW-DF2": {"core_hours": 45.18}, "optB88-vdW": {"core_hours": 44.84}, "HSE06-D3(BJ)": {"core_hours": 21.3}, "ωB97M-V": {"core_hours": 9.7}, "searches, and other runs": {"core_hours": 199.39, "card_hours": 0.11}}}